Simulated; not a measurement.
{"formula": "Ca2Te3O8", "space_group": "P-1", "property": "refractive index and optical absorption", "method": {"name": "r²SCAN by independent particles, moved to HSE06's gap, without excitons, local fields, phonons or spin–orbit coupling", "program": "dft", "known_error": "In our tests on 54 crystals with direct gaps over 1.2 eV, it missed the refractive index measured below the gap by 3% on average, while Abbe numbers were about a quarter too high, and absorption near the edge was often only half the measured."}, "notes": ["Local fields, which are strong in a molecule or a molecular ion, would lower the index most along its bonds, and can halve the birefringence. If p, d or f levels of Te form a band edge, spin–orbit coupling mixes them, which can brighten a weak or forbidden transition, though not one that parity forbids, and can shrink the spread between polarisations.", "Coordinates of k are in the reciprocal axes of the conventional cell.", "The remaining notes are on the crystal's structure and ground state.", "The gap in r²SCAN is typically 20 to 30% too narrow, by our tests."], "caution": "The crystal's structure or ground state is in some doubt; see the notes after the results.", "values": {"refractive_index_at_long_wavelengths": 1.96, "electronic_permittivity": 3.82, "refractive_index_at_589_nm": 2.01, "refractive_index_at_589_nm_by_polarisation": {"at 43° from a": 1.94, "at 45° from c": 1.96, "at 52° from a": 2.12}, "birefringence_at_long_wavelengths": 0.157, "birefringence_at_589_nm": 0.178, "abbe_number": 25, "onset_of_direct_absorption_at_1_per_μm_eV": 4.4, "onset_above_band_gap_eV": 0.06, "onset_of_direct_absorption_at_10_per_μm_eV": 4.68, "direct_absorption_at_589_nm_per_μm": 0, "efficiency_of_an_ideal_solar_cell_0.5_μm_thick_by_direct_absorption_percent": 0.0}, "structure": {"cell": {"a": 5.566, "b": 8.697, "c": 8.856, "alpha": 90.56, "beta": 98.06, "gamma": 97.59}, "sites": [["Ca", "2i", 0.2238, 0.3495, 0.0379], ["Ca", "2i", 0.2584, 0.5283, 0.6435], ["Te", "2i", 0.2495, 0.1821, 0.4279], ["Te", "2i", 0.3068, 0.931, 0.8402], ["Te", "2i", 0.3165, 0.7063, 0.2247], ["O", "2i", 0.0075, 0.0402, 0.2858], ["O", "2i", 0.0307, 0.566, 0.1845], ["O", "2i", 0.0411, 0.3217, 0.4706], ["O", "2i", 0.1796, 0.7559, 0.9358], ["O", "2i", 0.3081, 0.0921, 0.982], ["O", "2i", 0.3985, 0.2848, 0.2756], ["O", "2i", 0.4465, 0.6446, 0.4244], ["O", "2i", 0.4882, 0.4187, 0.8613]], "relaxed_in": "r²SCAN", "starting_structure": "a guess, made by putting other elements into another crystal's structure, and relaxing or resizing it with learned potentials"}, "ground_state": {"method": "r²SCAN", "program": "dft", "energy_above_hull_meV_per_atom": 18, "magnetic_order": "none"}, "notes_on_the_results": {"notes": ["Every transition is moved up by 0.78 eV, which makes the least direct gap 4.38 eV, as in HSE06. The band gap in HSE06 is 4.34 eV, and without phonons nothing is absorbed between the two.", "The transition across r²SCAN's least direct gap, at the zone-boundary point k = (0.5, 0, −0.5), is weak: its Kane energy 2|p|²/m is 0.61 eV, as a mean over polarisations. The first transition at that point whose mean Kane energy is 1 eV or more lies 1.00 eV higher.", "Some polarisation reaches 1 per μm at 4.38 eV, and at 4.84 eV all of them do, a spread of 0.46 eV. The first polarisation lies at 43° from c and the last at 42° from c, 85° apart.", "Up to 11 eV, the mean ε₂, smoothed by 0.1 eV, has peaks of 4.5 at 6.7 eV and 4.2 at 8.4 eV.", "The onsets share the error of HSE06's gap. In our tests on crystals other than halides to which it gave 4 to 6 eV, HSE06 missed 14 measured band gaps by 0.4 eV on average, nearly always too narrow, and 28 edges of absorption by as much, either way.", "The remaining notes are on the crystal's structure and ground state.", "Another structure of this formula, one built by analogy with a form of Pb₂Te₃O₈, in space group Cmcm, lies 14 meV per atom below the crystal."]}, "run_times": {"this_property": ["HSE06 single point with band energies (26 atoms, 18 k-points, bands at 7 k-points): 30 s on 16 vCPUs (AMD EPYC).", "r²SCAN single point with independent-particle optics (26 atoms, 40 k-points, 222 bands, k·p interpolation between the k-points): 48 s on 16 vCPUs (AMD EPYC).", "r²SCAN single point with independent-particle optics (26 atoms, 40 k-points, 1 k-point for the optics, 68 empty bands): 20 s on 16 vCPUs (AMD EPYC).", "Together these used 26 vCPU-minutes."]}}